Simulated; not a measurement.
{"fragment": "AlCl2I", "formula": "AlCl2I", "face": "Ni₂Al₃(10-11)", "about": "Part of a network of reactions for the thermal atomic layer deposition of Ni2Al3 on itself. The slab was cut from the crystal at rev-vdW-DF2's lattice (a = 4.023, c = 4.895 Å), and is 8.5 Å thick, with its lowest 56% of atoms held and Al outermost. In rev-vdW-DF2 it had the lowest surface energy of 27 endings of 9 low-index faces that aren't polar, each in its smallest cell, at chemical potentials midway between those of the film's equilibria with its two neighbouring solids. In rev-vdW-DF2's tests of this slab with Cl, CO and an adatom, a finer k-mesh than the energies' moved an energy of adsorption by up to 0.01 eV (0.9%), a wider cell (where the site was the same) by 0.01 eV (0.9%), and more held layers by 0.04 eV (2.9%), where the percentages are of those energies' mean size.", "method": "Plane-wave PAW DFT. rev-vdW-DF2 made the structures and vibrations, from starts that learned potentials proposed, and r²SCAN+rVV10, optB88-vdW and RPBE are single points on those structures. optB88-vdW is close kin to rev-vdW-DF2, so their agreement shows little, and RPBE has no dispersion, so it binds large fragments too weakly. A star marks what is adsorbed. Each fragment is alone in its cell on a clean face, where a film that grows is crowded and rough. Energies are electronic, with no zero-point energy unless they say so. The slab is Al60Ni30, with its lowest 50 atoms held, in a cell of 1.21 nm² by 27.5 Å, with a dipole correction. Its k-mesh is 2×2 shifted for structures and 3×3 for energies, which are extrapolated from a Gaussian smearing of 0.2 eV. Each energy had a search for lower electronic states. rev-vdW-DF2's also tested for a magnet, and the other methods have spin only where it found one. Free molecules and solids were relaxed in rev-vdW-DF2 too, in cells and meshes of their own, and each method has one cutoff for them and the slab. Atoms count as bonded within 1.22 times the sum of their covalent radii plus 0.1 Å, and hollows of different stacking aren't told apart. Wavenumbers are with the slab held still, so by the reduced mass the stretch of a bond to one of its atoms is too low, by up to about half where that atom is much the lighter.", "search": "The learned potential PET-MAD relaxed 112 starts, which were made by docking it at random sites. It then tried 64 changes to the lowest. Another learned potential relaxed 144 more starts. DFT relaxed 5 of the proposed structures.", "known_errors": ["Against 9 binding energies of H, O and small molecules on Ru, Rh and Ir, derived from measurements, the mean absolute error was 0.33 eV (29% of the mean size) in rev-vdW-DF2, 0.49 (43%) in r²SCAN+rVV10, 0.33 (29%) in optB88-vdW and 0.29 (25%) in RPBE. In rev-vdW-DF2, all of them were too strong. RPBE's error is mostly that of NH₃ and two alkanes, which it binds too weakly or not at all. In rev-vdW-DF2, 7 differences between them of over 0.2 eV (0.61 on average) were 25% off, and 100% had the right sign. So rev-vdW-DF2 missed our pass mark (0.2 eV and 25%, with differences under 50% off and 85% right in sign). Trends between faces are barely tested. No measured case had a halogen, a precursor or a large ligand, or was on Mo or a compound.", "In all 26 whole reactions that were checked against tabulated enthalpies (of metal halides, carbonyls and RuO₄), all four methods put the way from the gaseous precursor to the film too far uphill, by a mean 1.6 to 1.9 eV a molecule (47% to 57% of the mean size). Their spread doesn't show this error, and how it's shared among the steps is unknown.", "A random 75 early fragments were searched again, about three times as hard and from another seed. In rev-vdW-DF2 that found a state over 0.1 eV lower (3% of a mean formation energy) in 6 of them, by at most 0.8 eV. The larger ones among them had had about 50 to 65 starts on PET-MAD, where later ones have 112."], "first_starts_that_became_something_else_on_PET-MAD": {"AlCl2* + I*": 17, "AlClI* + Cl*": 4}, "adsorption_energy_eV": {"reaction": "AlCl2I(g) → AlCl2I*", "rev-vdW-DF2": -2.71, "r²SCAN+rVV10": -2.81, "optB88-vdW": -2.79, "RPBE": -1.89, "range": "0.92 eV, 36% of their mean size (0.10 eV without RPBE)", "signs": "agree"}, "formation_energy_eV": {"reaction": "Al(solid) + 2 HCl(g) + HI(g) → AlCl2I* + 1.5 H2(g)", "rev-vdW-DF2": -5.61, "r²SCAN+rVV10": -5.82, "optB88-vdW": -5.96, "RPBE": -4.7, "range": "1.26 eV, 23% of their mean size (0.35 eV without RPBE)", "signs": "agree"}, "desorption": {"about": "Whole, by detailed balance with an ideal gas, assuming that every collision sticks with no barrier, on 15 sites a nm². It may react sooner. The adsorbate's atoms vibrate harmonically on a rigid slab, with imaginary modes and those under 50 cm⁻¹ raised to that, which understates the entropy of what is loosely bound.", "°C": [200, 300, 400], "rev-vdW-DF2_zero_point_change_on_adsorbing_eV": 0.01, "free_energy_of_adsorption_at_10_Pa_eV": {"rev-vdW-DF2": [-1.39, -1.13, -0.87], "r²SCAN+rVV10": [-1.49, -1.22, -0.97], "optB88-vdW": [-1.47, -1.21, -0.95], "RPBE": [-0.57, -0.31, -0.05]}, "log10_rate_constant_per_s": {"rev-vdW-DF2": [-11.0, -6.2, -2.8], "r²SCAN+rVV10": [-12.1, -7.1, -3.6], "optB88-vdW": [-12.0, -7.0, -3.5], "RPBE": [-2.3, 1.0, 3.3], "range": [9.8, 8.1, 6.9], "range_without_RPBE": [1.1, 0.9, 0.8]}}, "in_rev-vdW-DF2": {"bonded": "Al to 1 Al; Cl to 1 Al; I to 1 Al", "bonds_to_the_slab_Å": {"Al1–Al(s)": [2.52], "Cl2–Al(s)": [2.38], "I4–Al(s)": [2.78]}, "own_bonds_Å": {"Al1–Cl2": 2.35, "Al1–Cl3": 2.13, "Al1–I4": 2.74}, "bader_charge_e": -1.29, "bader_charges_e": {"Al1": 1.14, "Cl2": -0.88, "Cl3": -0.82, "I4": -0.73}, "work_function_eV": {"clean": 3.87, "with_it": 4.65}, "largest_move_of_a_slab_atom_Å": 0.28, "wavenumbers_cm-1": "30 37 48 66 86 92 110 159 190 247 303 507", "poses_and_their_eV_above_it_on_the_structures_mesh": [["Al to 1 Al; Cl to 1 Al; I to 1 Al", 0.0], ["Al to 1 Al; Cl to 1 Al (×2)", 0.1], ["Al to 1 Al; Cl to 1 Al; I to 1 Al", 0.22], ["Al to 1 Al; Cl to 1 Al (×2)", 0.39]], "structure_Å": "Al1 0.00 0.00 2.55; Cl2 0.73 -2.23 2.52; Cl3 0.84 0.84 4.31; I4 -2.70 -0.22 2.92; Al(s) 0.08 0.53 0.08; Al(s) 0.60 -2.47 0.15; Al(s) -2.81 -0.44 0.15"}, "run_times": ["a search for a fragment's poses with the learned potential PET-MAD (94 atoms): 356 s on 16 vCPUs (AMD EPYC).", "relaxations with a learned potential, and not DFT (94 atoms): 10 s on one shared H100.", "rev-vdW-DF2 relaxation of a slab, 6 runs (90 to 94 atoms): 31 to 180 s each on 16 vCPUs (AMD EPYC, Intel Xeon).", "rev-vdW-DF2 single point on a slab, with a search for lower electronic states, 4 runs (90 to 94 atoms): 22 to 625 s each on 16 vCPUs (AMD EPYC, Intel Xeon).", "r²SCAN+rVV10 single point on a slab, with a search for lower electronic states, 2 runs (90 to 94 atoms): 209 to 214 s each on 16 vCPUs (Intel Xeon).", "optB88-vdW single point on a slab, with a search for lower electronic states, 2 runs (90 to 94 atoms): 69 to 123 s each on 16 vCPUs (AMD EPYC, Intel Xeon).", "RPBE single point on a slab, with a search for lower electronic states, 2 runs (90 to 94 atoms): 43 to 205 s each on 16 vCPUs (AMD EPYC, Intel Xeon).", "rev-vdW-DF2 force constants of an adsorbate by finite differences in the DFT code (94 atoms): 637 s on 16 vCPUs (Intel Xeon)."]}